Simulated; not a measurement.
{"formula": "Ac2NHTe", "space_group": "I-4m2", "property": "relaxed structure and formation energy", "method": {"name": "r²SCAN", "program": "dft", "known_error": "On compounds other than oxides and halides in our tests, it missed measured formation enthalpies by 0.06 eV per atom and volumes by 1.6% on average."}, "notes": ["A learned potential took the relaxation's first steps, and DFT finished it. No distortion of lower symmetry was looked for, except any that an order of spins or orbitals brings, so the crystal may be unstable against one.", "The values with spin–orbit coupling rest on a further run, with no atom moved. All the others leave it out.", "The hull is built from a list of measured and predicted phases of these elements, in the same method. Most of those were relaxed by a learned potential and then loosely by DFT, which in a few left the potential's cell as it was.", "The formation energy leaves out zero-point energy, which matters with so much hydrogen.", "Our list of phases has no other structure of this formula, so none was compared.", "Actinium has no stable isotope, so this crystal is radioactive."], "caution": "Some of these results are doubtful; see the notes after them.", "structure": {"cell": {"a": 4.191, "c": 13.946}, "sites": [["Ac", "4e", 0, 0, 0.3478], ["N", "2c", 0, 0.5, 0.25], ["H", "2d", 0, 0.5, 0.75], ["Te", "2a", 0, 0, 0]], "relaxed_in": "r²SCAN", "before_relaxation": {"source": "a calculated one from the Alexandria database", "space_group": "I-4m2", "cell": {"a": 4.19, "c": 13.946}, "sites": [["Ac", "4e", 0, 0, 0.3479], ["N", "2c", 0, 0.5, 0.25], ["H", "2d", 0, 0.5, 0.75], ["Te", "2a", 0, 0, 0]]}}, "values": {"formation_energy_eV_per_atom": -1.519, "energy_above_hull_meV_per_atom": 0, "cohesive_energy_eV_per_atom": 4.81, "band_gap_eV": 0.95, "gap_is_direct": false, "least_direct_gap_eV": 1.34, "density_g_per_cm3": 8.09, "volume_Å3_per_atom": 24.49, "magnetic_order": "none", "formation_energy_with_spin_orbit_eV_per_atom": -1.514, "band_gap_with_spin_orbit_eV": 0.9, "least_direct_gap_with_spin_orbit_eV": 1.04, "dimensions_of_bonding": 3, "is_polar": false, "nearest_neighbours_Å": {"Ac–H": 2.5, "Ac–N": 2.5, "Ac–Te": 3.65}, "neighbours": {"Ac": "2 N at 2.50 Å (N–Ac–N 114°), 2 H at 2.50 Å and 4 Te at 3.65 Å [AcN₂H₂Te₄ square antiprism]", "N": "4 Ac at 2.50 Å", "H": "4 Ac at 2.50 Å", "Te": "8 Ac at 3.65 Å"}, "lowest_mixture_of_other_formulas": [{"formula": "Ac4N2Te3", "space_group": "Pnma", "share_of_atoms": 0.6, "formation_energy_eV_per_atom": -1.846, "structure_is_by_analogy": true}, {"formula": "AcH3", "space_group": "Fm-3m", "share_of_atoms": 0.267, "formation_energy_eV_per_atom": -0.675, "structure_is_from": "the Materials Project"}, {"formula": "AcN", "space_group": "P6_3mc", "share_of_atoms": 0.133, "formation_energy_eV_per_atom": -1.291, "structure_is_from": "the Materials Project"}], "energy_above_that_mixture_meV_per_atom": -59}, "notes_on_the_results": {"notes": ["Through its 2 N, 2 H and 4 Te, Ac shares faces with 5 Ac, edges with 8 Ac, and corners with 8 Ac.", "The formation energy is relative to fcc Ac, N₂ molecules, H₂ molecules and trigonal Te.", "The relaxed crystal is itself among the listed phases, one from Alexandria.", "No moments survive from a start with parallel spins.", "The band gap is indirect, from the zone-boundary point k = (0.5, 0.5, 0.5) to the zone-boundary point k = (0, 0, 1). The least direct gap lies at the zone-boundary point k = (0, 0, 1). Here k is in the reciprocal axes of the conventional cell.", "Without spin–orbit coupling, a narrow gap in r²SCAN of a compound of Sb, Te, Hg or Tl can be too wide as well as too narrow."]}, "run_times": {"relaxation_and_ground_state": ["The learned potential PET-MAD, first guess at the structure, which DFT may not use (5 atoms): 12 s on 4 vCPUs (Intel Xeon).", "r²SCAN single point, 3 runs (5 atoms): from 6 s (100 k-points) to 16 s (72 k-points, spin-polarised) on 4 vCPUs, summing to 32 s.", "r²SCAN relaxation (5 atoms, 147 k-points, 5 steps): 24 s on 4 vCPUs (AMD EPYC).", "r²SCAN single point with band energies, 2 runs (5 atoms, 243 k-points): 8 s (bands at 7 k-points) and 16 s (bands at 111 k-points) on 4 vCPUs (AMD EPYC).", "r²SCAN+SOC single point with band energies (5 atoms, 100 k-points, bands at 10 k-points): 29 s on 4 vCPUs (AMD EPYC).", "Together these used 8.1 vCPU-minutes."]}}